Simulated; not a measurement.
{"film": "amorphous In–Ga–Zn oxide (In:Ga:Zn = 2:1:3)", "defect": "one added F", "series": "Added F atoms in amorphous In–Ga–Zn oxide (In:Ga:Zn = 2:1:3), from site to site", "method": "Plane-wave PAW DFT in our DFT code, at the one k-point (¼, ¼, ¼) and at the film's own fixed lattice. r²SCAN found the structures, with the middle of a smooth cutoff at 330 eV in the searches and then at 540 eV. HSE06, DD-PBE0 and HISS are single points at those structures, at 510 eV. DD-PBE0 has 1/ε∞ = 0.26 of exact exchange, by the film's calculated ε∞, and HISS is a double range-separated hybrid. An even number of electrons was relaxed without spin, and then tested for a lower magnetic state in r²SCAN, but not in the hybrids. \"HSE06, relaxed\" is no single point, but has each structure converged again in HSE06. At each charge DFT relaxed starting structures about the site. Where a first round of those gave a form of the wanted sort, with an even number of electrons, a learned potential proposed more. The lowest form of that sort was taken, which needn't be the lowest in the cell. Where hops were searched, it then settled, step by step, into any lower minimum that it reaches with its charge kept, either over less than 0.2 eV or, if that minimum is no hop away, by a way no higher than its lowest hop. The film wasn't annealed about it. Only the ion F⁻ was searched, between the film's atoms or in the place of an O that it pushes out. The first starts lay within about 3.5 Å of the chosen O, and were followed wherever they relaxed to. A formation energy has the Fermi level at the same method's conduction edge, counts F from ½F₂ at rest, and has Kumagai and Oba's correction for a charge's images. The edges are from a 2×2×2 mesh through Γ. Electrons that spread over more than a quarter of the atoms are the band's, and give no value. Atoms' charges and spins, lengths and harmonic wavenumbers are r²SCAN's, the last with all but the defect's own atoms held. A free energy adds the ideal gases, those atoms' modes and an O₂'s spin states, less the chosen O's three modes for each O of the film that those atoms include or replace, and no other change in the film's vibrations or edges. To see whether the glass itself had relaxed, each of r²SCAN's forms was undone and relaxed, which can miss a gain. A form one hop away wasn't, and may include one. It's the end of a hop that was recorded, and others may end lower. In, Ga and Zn count as bonded to O, F or N within 2.65, 2.35 and 2.5 Å, and to Cl within 0.35 more. Two anions are bonded within 2.1 Å, or 2.3 with Cl. A metal's count of O leaves out an added O₂. Its bond to O is broken or made if it passes that length by 0.15 Å on both sides. Coordinates are in Å from the middle of the defect's anions, or from the O that has most of a lone hole, as are a form's distances to the chosen site and to other forms. The film's change leaves out any atom that is added or taken out, with its bonds.", "film's_making": "The film is modelled by 7 cubic, periodic and stoichiometric cells of 162 atoms, with no surface and no hydrogen of their own. A learned potential cooled each from a melt, at 10 K/ps from 1,900 to 700 K, at no pressure. 3 more of this film's cells were dropped for beginning to crystallise. r²SCAN relaxed the cells to zero pressure, though a cube keeps a shear stress of about 1 GPa, and aged them: it put a vacancy (neutral, and +2) or a proton at each O, or a hydride beside each metal atom, relaxed, undid that and relaxed again, and kept any form that was over 0.04 eV lower with no O–O or metal–metal bond. A wider search can still find lower ones. A sputtered or ALD film isn't made so, and its structure may differ.", "known_errors": "At 30 sites of ten such defects in three compositions, r²SCAN's search was repeated with up to twice the starts and other random shakes. Of their 55 forms, 51 kept their energy within 0.05 eV. The other four differed by 0.3 to 0.5 eV (20 to 35% of r²SCAN's mean gap), two each way, so a search can miss a lower form. In cells four times as large, relaxed again in r²SCAN at the lower cutoff and with no new search, 55 formation energies moved by 0.13 eV, and 39 levels by 0.12 (root mean squares; both about 9% of that gap). Those of charged added O, of two holes and of two trapped electrons moved by up to 0.5. At the same structures, 16 r²SCAN levels differed in VASP by 0.04 eV, and 47 formation energies by 0.08 (root mean squares; 3 and 6% of that gap).", "lab_check": "No energy or level of this defect in an amorphous film was compared with a measurement, so those and their trends with composition are unchecked. In crystals, the enthalpies of making ZnF₂ and GaF₃ from their metals' oxides and F₂, with O₂ given off, were compared with measured ones, at 298 K and with r²SCAN's harmonic modes. HSE06's were 2.5% off (0.05 eV for each F; a root mean square), within our bar of 0.2 eV, r²SCAN's and DD-PBE0's 3%, and HISS's 6%. HSE06's gap of amorphous InGaZnO₄ is 21% under measured ones, and DD-PBE0's and HISS's are 8 to 9% over.", "cell": {"atoms": "In24 Ga12 Zn36 O90", "side_Å": 12.71, "film's_density_g/cm³": 6.06}, "site": "cell 5, site 88, an O that was chosen at random, apart from its cell's others", "cell's_gap_eV": {"r²SCAN": 1.19, "HSE06": 2.26, "DD-PBE0": 3.05, "HISS": 3.2, "HSE06, relaxed": 2.31}, "calculated_static_permittivity_in_the_correction": 14.4, "charges": [{"charge": "−1", "starting_structures": "45", "it_is": "a fluoride ion", "its_anions": [{"atom": "F", "its_metals_(and_how_many_O_each_has)": "Zn at 2.13 Å (4 O), In at 2.36 Å (5 O), In at 2.45 Å (5 O)", "Bader_charge_e": -0.82}], "from_the_chosen_site_Å": 2.48, "film's_change": {"furthest_move": "O by 0.37 Å"}, "atoms_within_3.5_Å_xyz": "F 0.00 0.00 0.00; Zn -0.29 -0.89 -1.92; In 2.15 -0.94 0.18; In 0.07 1.53 1.91; Zn -0.86 -2.32 0.89; O -0.70 2.55 0.27; O 1.96 0.50 1.82; O 1.62 -1.29 -1.78; O 1.02 -2.14 1.40; O -0.82 1.04 -2.43; O -2.09 -1.02 1.68; Ga -0.16 2.47 -1.47; O -0.89 -2.69 -1.13", "its_own_atoms'_wavenumbers_cm⁻¹": [282, 268, 169], "formation_energy_eV": {"r²SCAN": -2.69, "HSE06": -2.6, "DD-PBE0": -2.96, "HISS": -3.15, "HSE06, relaxed": -2.62}, "of_which_the_images'_correction_in_r²SCAN_eV": 0.09, "to_add_for_a_free_energy_eV": {"against": "1 bar of F₂", "100 °C": 0.31, "250 °C": 0.42}}], "note_on_the_runs": "A run of rough relaxations has up to four, with the time of all and the steps of the longest.", "run_times": ["rough r²SCAN relaxations of a search, in our DFT code, 13 runs (162 to 163 atoms): 77 to 2,367 s each on 4 vCPUs (AMD EPYC, Intel Xeon).", "relaxations with a learned potential, and not DFT (163 atoms): 6 s on one shared H100.", "r²SCAN relaxation and single point, in our DFT code, 2 runs (162 to 163 atoms): 215 to 1,463 s each on 8 vCPUs (AMD EPYC, Intel Xeon).", "single points in HSE06, DD-PBE0, HISS, with the search for lower states, in our DFT code (163 atoms): 69 s on one H100.", "HSE06 relaxation and single point, in our DFT code (163 atoms): 36 s on one H100.", "r²SCAN force constants by finite differences, in our DFT code, 2 runs (162 to 163 atoms): 210 to 340 s each on 8 vCPUs (AMD EPYC, Intel Xeon).", "the molecule F₂ in each method, with its modes, in our DFT code (2 atoms): 148 s on 8 vCPUs (AMD EPYC).", "rough r²SCAN relaxations of a search, in our DFT code (162 atoms): 36 s on 8 vCPUs (AMD EPYC).", "single points in HSE06, DD-PBE0, HISS, with the search for lower states, in our DFT code (162 atoms): 1,589 s on 16 vCPUs (Intel Xeon).", "HSE06 relaxation and single point, in our DFT code (162 atoms): 527 s on 16 vCPUs (Intel Xeon).", "single points in r²SCAN, HSE06, DD-PBE0, HISS, with the search for lower states, in our DFT code (162 atoms): 7,338 s on 32 vCPUs (Intel Xeon).", "single points in HSE06, with the search for lower states, in our DFT code (162 atoms): 39 s on one H100."]}